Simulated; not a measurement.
{"formula": "MnAuAl2", "space_group": "P4/mmm", "property": "Bader charges", "method": {"name": "r²SCAN, with Bader's analysis of the density", "program": "our DFT code", "known_error": "In our tests on over 100 crystals, our DFT code's and VASP's mean charges of an element differed by 0.01 e in the median, and by about 0.3 e at most, in perchlorates, where our DFT code's match a calculation with all the electrons."}, "notes": ["A Bader charge is not an oxidation state: in a salt it's usually smaller, and in an alloy it also counts how the atoms share the space.", "Our own script averages the atoms' charges, and gives any maximum of the density on a bond between two like atoms of a non-metal or metalloid to those atoms.", "Electrons between the atoms, as in an electride, count as an atom's unless the density has a maximum there.", "The values leave out spin–orbit coupling.", "The remaining notes are on the crystal's structure and ground state.", "r²SCAN can give a metal moments that are too large, or that the real one lacks, and can choose the wrong order."], "caution": "The crystal's structure or ground state is in some doubt; see the notes after the results.", "structure": {"cell": {"a": 2.869, "c": 7.25}, "sites": [["Mn", "1a", 0, 0, 0], ["Au", "1b", 0, 0, 0.5], ["Al", "2h", 0.5, 0.5, 0.2344]], "relaxed_in": "r²SCAN", "starting_structure": "a calculated one from the Alexandria database"}, "values": {"mean_charges_e": {"Mn": -0.51, "Au": -1.47, "Al": 0.99}, "mean_basin_volumes_Å3": {"Mn": 15.8, "Au": 23.0, "Al": 10.4}}, "ground_state": {"method": "r²SCAN", "program": "our DFT code", "energy_above_hull_meV_per_atom": 118, "magnetic_order": "antiferromagnetic"}, "notes_on_the_results": {"notes": ["The remaining notes are on the crystal's structure and ground state.", "The crystal's relaxation moved far from the starting structure."]}, "run_times": {"this_property": ["Our DFT code, r²SCAN single point with Bader charges (8 atoms, 1,734 k-points, spin-polarised): 32 s on 16 vCPUs (Intel Xeon)."]}}